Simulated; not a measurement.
{"property": "core-level binding energies and their shifts (XPS)", "surface": "Ir(111), with a quarter layer of O in fcc hollows (2×2)", "species": "SiMe3(OMe) (methoxytrimethylsilane), adsorbed whole. Its O is bonded to 1 Ir of the surface. Within the slab 2 Ir–O bonds opened and 2 Ir–O bonds formed.", "structure_from": "r²SCAN+rVV10 in our DFT code relaxed it, after a search with a learned potential. It's the lowest structure found in which the adsorbate stays whole, and its reactions, which may lead lower, weren't searched for. In that functional it lies at -0.91 eV from the clean slab and the free adsorbate.", "series": ["Core levels after adsorption of trimethylsilyl compounds, Me3SiX, on Ir(111), with a quarter layer of O in fcc hollows (2×2), changing the group X", "Core levels after adsorption of SiMe3(OMe) on metals with adsorbed O, changing the metal, with its usual cover of O"], "slab": "The slab was cut from the bulk crystal, with 4 atomic layers. The lowest 2 are held at the bulk's places. Here its cell has 64 Ir, 5 O, Si, 4 C and 12 H in all, on 1.02 nm², which makes 0.98 of the added species per nm².", "definition": "A binding energy is the energy that takes one electron out of that atom's core shell, with the other electrons relaxed and the nuclei held, as in the main line of an X-ray photoelectron spectrum (XPS). It counts from the Fermi level. For a shift from a gas, the clean face's work function is added. A shift is this line less the other, so that a positive one is a higher binding energy. Its initial-state part is the change in the depth of the shell's Kohn–Sham level without a hole, and its final-state part is the rest, which is negative where the hole is better screened. Satellites, multiplets and vibrations are left out.", "method": "Plane-wave PAW DFT in VASP 6.6.1, in r²SCAN, RPBE and PBEsol, all on that one structure, with a cutoff of 450 eV, real-space projectors, Gaussian smearing of 0.15 eV, a shifted 3×3 mesh, and the Coulomb kernel cut off across the vacuum. The PAW files are Ir, O, Si_GW, C and H. Each energy is the difference of two self-consistent total energies, with and without the hole (ΔSCF). The hole is spherical and has no spin, and the rest of the core is frozen. The runs have no spin. The electron goes to the Fermi level. Our own classical correction, for a charge and its mirror image with the calculated dipole, takes out the repulsion of the hole's periodic images. Charges are Bader's, from critic2, and count the hole's own. They're only a rough guide to a shift, since a hole makes its atom's basin swell, and the border between two atoms of one element moves easily. So a species' gain of Bader electrons overstates what the hole draws from the slab, most of all where its atom is bonded to the surface. A bond here is a distance within about 0.4 Å of the sum of two covalent radii.", "scale": "The calculation gives only differences, so each functional is made to match one measured line of each element, which no shift depends on: Si 2p3/2 at 107.1 eV in SiH4 gas (our estimate from the 107.3 eV that Ozaki et al., 2016 give for Si 2p, which we take for the doublet's centre); O 1s at 539.9 eV in H2O gas (as given by Ozaki et al., 2016); C 1s at 290.84 eV in CH4 gas (as given by Wang and Chong, 2025); Ir 4f7/2 at 60.8 eV from the Fermi level in iridium (as given by the X-Ray Data Booklet).", "known_errors": "Our lab check was on faces of metals, clean and with atoms or small molecules. r²SCAN missed 19 measured shifts of the substrate's own top atoms by 0.07 eV on average, or 20% of their mean size (RPBE by 0.06 eV and PBEsol by 0.06 eV), and by 0.1 at most, and had the right sign in 15 of the 15 of 0.2 eV or more. It missed 34 binding energies by 0.20 eV on average, or 0.05% (RPBE by 0.26 eV and PBEsol by 0.27 eV), and by 0.7 at most. In a change of those from one species or surface to another it missed by 0.29 eV, or 23% of the changes' mean size. That met our own marks. It had no case like this one, with such a species on this sort of substrate, so these values' errors may be larger. On the molecules by which we chose the PAW files, r²SCAN's shifts differed on average from those of all-electron PySCF, whose whole core relaxes, by 0.18 eV for Si (7%; 6 molecules; 0.11 eV in the final-state part alone), 0.03 eV for O (2%; 8 molecules; 0.05 eV in the final-state part alone) and 0.05 eV for C (1%; 10 molecules; 0.03 eV in the final-state part alone). No all-electron calculation has tested the frozen core of Ir. In tests on Al, Cu or Ru, a line moved by 0.02 eV on average and 0.07 at most with the holes twice as far apart, at the same coverage (6 holes, in PBEsol); by 0.01 eV on average and 0.02 at most with a finer k-mesh (6 holes, in PBEsol); by 0.04 eV on average and 0.14 at most with a cutoff of 600 eV and exact projectors (6 holes, in r²SCAN). At the top of a tall species the holes' distance moved one by 0.11 eV. No thicker slab of a metal was tested. No shift of a surface species from a free molecule was checked against measurements, and such a one also has the error of the face's vacuum level. The lines are for this coverage, and include the field of the species in the other cells. In three PBEsol tests outside metals, a quarter of the coverage moved a line by 0.14 to 0.37 eV, or 14 to 27% of the species' change to the vacuum level. A line also depends on its structure: bonds 0.02 Å shorter moved one molecule's Hf 4f by 0.22 eV.", "substrate": {"about": "Its own lines are of a hole in a supercell of 64 atoms of the bulk crystal, at the slab's calculated lattice. The scales' crystals have lattices of their own, so even a pure metal's line can differ a little from the one that sets its scale.", "binding_energy_eV": {"Ir 4f7/2": {"r²SCAN": 60.81, "RPBE": 60.81, "PBEsol": 60.81}}, "clean_face's_work_function_eV": {"r²SCAN": 5.71, "RPBE": 5.47, "PBEsol": 5.73}, "work_function_with_the_species_in_r²SCAN_eV": 4.54}, "lines": [{"line": "Si 2p3/2", "atom": "Si1", "which_is": "Si in SiMe3(OMe), bonded to O and 3 C", "atoms_like_it_with_itself": 1, "bond_lengths_ang": {"O": [1.7], "C": [1.85, 1.86, 1.87]}, "height_over_the_clean_face's_outermost_heavy_atom_ang": 2.3, "binding_energy_eV": {"r²SCAN": 100.61, "RPBE": 100.62, "PBEsol": 100.52}, "shifts": [{"from": "free SiMe3(OMe)'s Si bonded to O and 3 C", "eV": {"r²SCAN": 0.0, "RPBE": -0.14, "PBEsol": -0.05}, "initial-state_part_in_r²SCAN_eV": 1.69, "final-state_part_in_r²SCAN_eV": -1.69}], "in_r²SCAN": {"bader_charge_without_and_with_the_hole_e": [2.88, 2.2], "species'_gain_of_bader_electrons_with_the_hole": 0.32, "correction_for_the_hole's_images_already_included_eV": -0.17}}, {"line": "O 1s", "atom": "O2", "which_is": "O in SiMe3(OMe), bonded to C and Si, and to Ir of the surface", "atoms_like_it_with_itself": 1, "bond_lengths_ang": {"C": [1.43], "Si": [1.7], "surface Ir": [2.46]}, "height_over_the_clean_face's_outermost_heavy_atom_ang": 1.2, "binding_energy_eV": {"r²SCAN": 531.73, "RPBE": 531.72, "PBEsol": 531.78}, "shifts": [{"from": "free SiMe3(OMe)'s O bonded to C and Si", "eV": {"r²SCAN": -0.14, "RPBE": -0.3, "PBEsol": -0.16}, "initial-state_part_in_r²SCAN_eV": 2.42, "final-state_part_in_r²SCAN_eV": -2.56}], "in_r²SCAN": {"bader_charge_without_and_with_the_hole_e": [-1.33, -0.81], "species'_gain_of_bader_electrons_with_the_hole": 0.32, "correction_for_the_hole's_images_already_included_eV": -0.07}}, {"line": "C 1s", "atom": "C3", "which_is": "C in SiMe3(OMe), bonded to 3 H and O", "atoms_like_it_with_itself": 1, "bond_lengths_ang": {"H": [1.09, 1.09, 1.1], "O": [1.43]}, "height_over_the_clean_face's_outermost_heavy_atom_ang": 1.7, "binding_energy_eV": {"r²SCAN": 285.59, "RPBE": 285.57, "PBEsol": 285.47}, "shifts": [{"from": "free SiMe3(OMe)'s C bonded to 3 H and O", "eV": {"r²SCAN": -0.84, "RPBE": -0.98, "PBEsol": -0.87}, "initial-state_part_in_r²SCAN_eV": 1.55, "final-state_part_in_r²SCAN_eV": -2.39}], "in_r²SCAN": {"bader_charge_without_and_with_the_hole_e": [0.41, -0.59], "species'_gain_of_bader_electrons_with_the_hole": 0.34, "correction_for_the_hole's_images_already_included_eV": -0.07}}, {"line": "C 1s", "atom": "C4", "which_is": "C in SiMe3(OMe), bonded to 3 H and Si", "atoms_like_it_with_itself": 3, "bond_lengths_ang": {"H": [1.09, 1.09, 1.09], "Si": [1.87]}, "height_over_the_clean_face's_outermost_heavy_atom_ang": 4.0, "doubt": "With a hole in every cell the work function is under 2 eV, so the species probably draws too many electrons. In one such test, putting the holes twice as far apart cut those by 30%, and the line by 0.11 eV.", "binding_energy_eV": {"r²SCAN": 284.39, "RPBE": 284.52, "PBEsol": 284.41}, "shifts": [{"from": "free SiMe3(OMe)'s C bonded to 3 H and Si", "eV": {"r²SCAN": 0.29, "RPBE": 0.21, "PBEsol": 0.28}, "initial-state_part_in_r²SCAN_eV": 1.43, "final-state_part_in_r²SCAN_eV": -1.14}], "in_r²SCAN": {"bader_charge_without_and_with_the_hole_e": [-0.7, -1.38], "species'_gain_of_bader_electrons_with_the_hole": 0.36, "range_of_the_like_atoms'_initial-state_shifts_from_this_one_eV": [-0.2, 0.01], "correction_for_the_hole's_images_already_included_eV": -0.4}}, {"line": "Ir 4f7/2", "atom": "Ir5", "which_is": "surface Ir bonded to 9 Ir, and to O of the species", "atoms_like_it_with_itself": 1, "bond_lengths_ang": {"Ir": "2.67 to 2.74", "species O": [2.46]}, "height_over_the_clean_face's_outermost_heavy_atom_ang": -1.2, "binding_energy_eV": {"r²SCAN": 60.67, "RPBE": 60.64, "PBEsol": 60.66}, "shifts": [{"from": "the substrate's own line", "eV": {"r²SCAN": -0.14, "RPBE": -0.17, "PBEsol": -0.15}, "initial-state_part_in_r²SCAN_eV": -0.12, "final-state_part_in_r²SCAN_eV": -0.02}], "in_r²SCAN": {"bader_charge_without_and_with_the_hole_e": [0.11, -0.06], "correction_for_the_hole's_images_already_included_eV": 0.0}}], "agreement_of_the_functionals": {"shifts_whose_sign_they_agree_on": 4, "shifts_whose_sign_they_disagree_on": 0, "other_shifts_within_0.1_eV_of_zero_in_one_or_more": 1, "their_mean_span": "0.11 eV, or 39% of the shifts' mean size"}, "clean_face's_top_atoms'_binding_energies_in_r²SCAN_eV": ["O bonded to 3 Ir, 0.0 Å deep: 530.22", "Ir bonded to O and 9 Ir, 1.2 Å deep: 60.71", "Ir bonded to 9 Ir, 1.3 Å deep: 60.08", "Ir bonded to 12 Ir, 3.4 Å deep: 60.88"], "structure": {"about": "In Å, with z along the outward normal. The atoms with lines are numbered, and the rest of the species and the slab's nearest atoms follow.", "cell_ang": [[10.844, 0.0, 0.0], [-5.422, 9.391, 0.0], [0.0, 0.0, 23.0]], "atoms": ["Si1 0.00 0.00 0.00", "O2 1.10 -0.74 -1.07", "C3 1.69 -1.96 -0.61", "C4 0.72 -0.13 1.72", "Ir5 0.98 -0.57 -3.52", "C -1.63 -0.88 -0.08", "H -2.29 -0.54 0.73", "H -1.53 -1.96 0.00", "H -2.16 -0.67 -1.02", "H 1.74 0.25 1.76", "H 0.12 0.48 2.39", "H 0.72 -1.15 2.11", "C -0.14 1.79 -0.45", "H -0.70 2.33 0.31", "H -0.73 1.94 -1.38", "H 0.83 2.28 -0.58", "H 2.20 -1.79 0.34", "H 2.45 -2.27 -1.34", "H 0.95 -2.75 -0.51", "Ir -0.38 1.76 -3.56", "Ir 2.30 -2.89 -3.58", "O 2.26 3.33 -2.26", "Ir -1.76 -0.51 -3.58", "Ir 3.66 -0.52 -3.51", "Ir 2.34 1.74 -3.52", "Ir 2.33 0.23 -5.71", "Ir -0.36 -2.89 -3.54", "Ir 0.96 -2.12 -5.72", "Ir -0.38 0.23 -5.73", "O -1.71 -3.61 -2.19", "O -3.06 3.35 -2.23", "O -0.39 8.04 -2.26", "Ir -3.11 1.75 -3.50", "Ir -1.70 4.17 -3.50", "Ir -4.41 -0.53 -3.51", "Ir -0.38 6.43 -3.50", "Ir -3.07 -2.89 -3.51", "Ir 0.90 4.16 -3.50"]}, "run_times": ["the ground state of a slab in VASP, in PBEsol and then RPBE and then r²SCAN (86 atoms): 1,850 s on 16 vCPUs (Intel Xeon).", "a core hole of a slab in VASP, in PBEsol and then RPBE and then r²SCAN, 5 runs (86 atoms): 2,175 to 3,998 s each on 16 vCPUs (AMD EPYC)."]}